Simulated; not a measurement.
{"formula": "TeO3", "space_group": "R-3c", "property": "surface energy and band edges", "of": {"face": "(1 1 -2 0)", "termination": "2 O, with O at 0.23 Å beneath it as cut"}, "method": {"name": "r²SCAN on a slab, with HSE06 for the band edges that are marked so", "program": "dft", "known_error": "In our tests on ten faces, ionisation energies were on average 0.4 eV off in HSE06 and 0.8 in r²SCAN, and up to 1.1 and 1.7 too low (MgO), and seven faces' affinities 0.3 and 0.4 eV off on average, and up to 0.9 and 1.2; the surface energy is untested."}, "notes": ["The band edges are the crystal's own, and leave out the face's states in the gap.", "The cut breaks 10.7 Te–O (1.92 Å) bonds per nm², for the two new faces together.", "The slab is bare and stoichiometric. A learned potential (PET-OMat) chose its cut and starting positions, from which r²SCAN relaxed it, with its middle held. A reconstruction may have been missed.", "The values leave out spin–orbit coupling.", "The remaining notes are on the crystal's structure and ground state.", "The gap in r²SCAN is typically 20 to 30% too narrow, by our tests."], "structure": {"cell": {"a": 4.945, "c": 13.079}, "sites": [["Te", "6b", 0, 0, 0], ["O", "18e", 0.3644, 0, 0.25]], "relaxed_in": "r²SCAN", "starting_structure": "a measured one from the Crystallography Open Database", "slab": {"atoms": 64, "thickness_A": 19.8, "surface_cell": {"a": 5.21, "b": 7.18, "gamma": 85.9}}}, "values": {"surface_energy_J_per_m2": 1.4, "ionisation_energy_eV": 10.36, "electron_affinity_eV": 8.4, "ionisation_energy_hse06_eV": 11.34, "electron_affinity_hse06_eV": 8.41, "gap_at_face_eV": 0.62, "filled_surface_states_above_valence_top_eV": 1.34, "tensile_surface_stress_averaged_over_directions_N_per_m": -0.2, "outer_atoms_move_out_from_slab_middle_A": {"O": 0.49}}, "ground_state": {"method": "r²SCAN", "program": "dft", "energy_above_hull_meV_per_atom": 0, "magnetic_order": "none"}, "run_times": {"this_property": ["The learned potential PET-OMat, first guess at the structure, which DFT may not use (8 atoms): 8 s on 4 vCPUs (Intel Xeon).", "The learned potential PET-OMat, screening and relaxations of candidate slabs, 3 runs (at most 128 atoms): from 1.9 min (1 face) to 16 min (13 faces) on 16 vCPUs (AMD EPYC), summing to 21 min.", "r²SCAN relaxation in a fixed cell, 6 runs (cell with vacuum): from 23 s (24 atoms, 16 k-points, 5 steps) to 12 min (80 atoms, 15 k-points, 11 steps) on 16 vCPUs, summing to 25 min.", "r²SCAN single point, 14 runs: from 15 s (48 atoms, 8 k-points, cell with vacuum) to 10 min (80 atoms, 77 k-points, cell with vacuum) on 16 vCPUs, summing to 28 min.", "r²SCAN single point, 6 runs: from 7 s (8 atoms, 140 k-points) to 23 s (16 atoms, 192 k-points) on 4 vCPUs, summing to 88 s.", "r²SCAN single point with band energies, 3 runs (cell with vacuum): from 44 s (40 atoms, 36 k-points, bands at 38 k-points) to 11 min (80 atoms, 24 k-points, bands at 29 k-points) on 16 vCPUs, summing to 13 min.", "r²SCAN single point with band energies, 2 runs (8 atoms, bands at 1 k-point): 6 s (108 k-points) and 11 s (100 k-points) on 4 vCPUs (Intel Xeon).", "HSE06 single point with band energies (8 atoms, 100 k-points, bands at 2 k-points): 10 s on 16 vCPUs (AMD EPYC).", "HSE06 single point, 3 runs (cell with vacuum): from 4.3 min (24 atoms, 16 k-points) to 9.0 min (48 atoms, 8 k-points) on 16 vCPUs, summing to 18 min.", "Together these used 28 vCPU-hours.", "These runs were for 4 cuts of its faces together."]}}